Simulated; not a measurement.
{"step": "Mo(cyclo[CCHCHCHCH])(Cp)* → Mo(Cp)* + cyclo[CCHCHCHCH]*", "abbreviations": {"Cp": "cyclopentadienyl, C5H5"}, "face": "tetragonal MoSi₂(112)", "about": "Part of a network of reactions for the thermal atomic layer deposition of MoSi2 on itself. The slab was cut from the crystal at rev-vdW-DF2's lattice (a = 3.215, c = 7.867 Å), and is 8.3 Å thick, with its lowest 57% of atoms held and Si outermost. In rev-vdW-DF2 it had the lowest surface energy of 19 endings of 9 low-index faces that aren't polar, each in its smallest cell, at chemical potentials midway between those of the film's equilibria with its two neighbouring solids. In rev-vdW-DF2's tests of this slab with Cl, CO and an adatom, a finer k-mesh than the energies' moved an energy of adsorption by up to 0.02 eV (1.8%), a wider cell (where the site was the same) by 0.03 eV (2.3%), and more held layers by 0.09 eV (7.4%), where the percentages are of those energies' mean size. Its outer atoms shift off their symmetric places, in patterns that lie within 0.02 eV a cell of one another. The film is taken to be this form of the crystal, though it may grow in another, or be amorphous.", "method": "Plane-wave PAW DFT in our DFT code. rev-vdW-DF2 made the structures and vibrations, from starts that learned potentials proposed, and r²SCAN+rVV10, optB88-vdW and RPBE are single points on those structures. optB88-vdW is close kin to rev-vdW-DF2, so their agreement shows little, and RPBE has no dispersion, so it binds large fragments too weakly. A star marks what is adsorbed. Each fragment is alone in its cell on a clean face, where a film that grows is crowded and rough. Energies are electronic, with no zero-point energy unless they say so. The slab is Mo32Si80, with its lowest 64 atoms held, in a cell of 1.65 nm² by 27.5 Å, with a dipole correction. Its k-mesh is 2×2 shifted for structures and 2×2 shifted for energies, which are extrapolated from a Gaussian smearing of 0.2 eV. Each energy had a search for lower electronic states. rev-vdW-DF2's also tested for a magnet, and the other methods have spin only where it found one. Wavenumbers are with the slab held still, so by the reduced mass the stretch of a bond to one of its atoms is too low, by up to about half where that atom is much the lighter. Reactants and products are each at their lowest found, and apart, from runs that aren't among those timed here. Atoms count as bonded within 1.22 times the sum of their covalent radii plus 0.1 Å, and hollows of different stacking aren't told apart.", "search": "The learned potential PET-MAD began 32 scans, and refined the lowest, which it also tried at 24 other places. Another learned potential climbed from 32 copies of the lowest tops. DFT tried 3 of the lowest paths, and a lower one may exist. Moves between sites and conformers are taken to be faster than the step. One calculator jumped between all these structures, which is the likely cause of any warning on its trajectory's energy.", "known_errors": ["Against 15 barriers of small molecules on Ru, Rh, Ir and NiAl, derived from measurements (three are those of functionals that match molecular beams, one of them RPBE), the mean absolute error was 0.41 eV (46% of the mean size) in rev-vdW-DF2, 0.50 (55%) in r²SCAN+rVV10, 0.35 (39%) in optB88-vdW and 0.16 (18%) in RPBE. On average rev-vdW-DF2 put the 7 from the gas 0.56 eV (77%) too low, the 5 splittings on the surface 0.29 eV (31%) too low and the 3 recombinations 0.28 eV (22%) too high. In rev-vdW-DF2, 29 differences between them of over 0.2 eV (0.87 on average) were 58% off, and 86% had the right sign. So rev-vdW-DF2 missed our pass mark (0.2 eV and 25%, with differences under 50% off and 85% right in sign). RPBE met it. Trends between faces are barely tested. No measured case had a halogen, a precursor or a large ligand, or was on Mo or a silicide.", "In all 26 whole reactions that were checked against tabulated enthalpies (of metal halides, carbonyls and RuO₄), all four methods put the way from the gaseous precursor to the film too far uphill, by a mean 1.6 to 1.9 eV a molecule (47% to 57% of the mean size). Their spread doesn't show this error, and how it's shared among the steps is unknown.", "A random 162 steps were searched again on PET-MAD alone, about three times as hard and from another seed. In rev-vdW-DF2 its top was over 0.1 eV lower (about 14% of a typical barrier) in 24, and that much higher in 11. Only 10 of the lower ones were converged saddles that lead to the products, and those were at most 0.5 eV lower.", "As a test of the program alone, VASP made r²SCAN+rVV10 single points on the same structures for 1099 steps of smaller fragments without spin. Its barriers differed from our DFT code's by a mean 0.004 eV (0.6% of their mean size), and by at most 0.03."], "outcome": "The top is a saddle that was converged on DFT's forces, with a negative curvature along its mode. DFT relaxations from its two sides gave the structures before and after it. Those could stop at 0.05 eV/Å, so either may be a shelf and no true minimum.", "top_above_the_reactants_eV": {"rev-vdW-DF2": 0.54, "r²SCAN+rVV10": 0.55, "optB88-vdW": 0.42, "RPBE": 0.21, "range": "0.34 eV, 79% of their mean size (0.13 eV without RPBE)"}, "reaction_energy_eV": {"rev-vdW-DF2": -1.0, "r²SCAN+rVV10": -1.1, "optB88-vdW": -0.96, "RPBE": -1.11, "range": "0.15 eV, 14% of their mean size (0.14 eV without RPBE)", "signs": "agree"}, "rates": {"about": "By transition-state theory, at kT/h over the highest in free energy of the top and the two sides, with no tunnelling, diffusion or count of equivalent paths. Where two fragments meet, a constant is per site, and is to be multiplied by both coverages. The adsorbate's atoms vibrate harmonically on a rigid slab, with imaginary modes and those under 50 cm⁻¹ raised to that, which understates the entropy of what is loosely bound.", "°C": [200, 300, 400], "forward": {"rev-vdW-DF2_zero_point_change_to_the_top_eV": -0.01, "rev-vdW-DF2_prefactor_over_the_top_at_300_°C_per_s": "4.8e+13", "log10_rate_constant_per_s": {"rev-vdW-DF2": [8.0, 9.1, 9.8], "r²SCAN+rVV10": [7.9, 9.0, 9.7], "optB88-vdW": [9.2, 10.1, 10.6], "RPBE": [11.5, 11.9, 12.2], "range": [3.6, 2.9, 2.5], "range_without_RPBE": [1.3, 1.1, 0.9]}}, "backward": {"rev-vdW-DF2_zero_point_change_to_the_top_eV": -0.02, "rev-vdW-DF2_prefactor_over_the_top_at_300_°C_per_s": "1.7e+13", "log10_rate_constant_per_s": {"rev-vdW-DF2": [-3.0, -0.1, 1.9], "r²SCAN+rVV10": [-4.2, -1.1, 1.0], "optB88-vdW": [-1.3, 1.2, 3.1], "RPBE": [-0.7, 1.8, 3.5], "range": [3.5, 2.9, 2.5], "range_without_RPBE": [2.9, 2.3, 2.1]}}}, "in_rev-vdW-DF2": {"apart": {"Mo(cyclo[CCHCHCHCH])(Cp)*": "Mo to 2 Mo and 5 Si; C to 1 Si (×3)", "Mo(Cp)*": "Mo to 2 Mo and 5 Si", "cyclo[CCHCHCHCH]*": "C to 1 Mo and 1 Si; C to 1 Si; C to 1 Mo"}, "along_the_path": {"before": {"eV_against_the_top_on_the_structures_mesh": -0.3, "parting_Mo1–C12_Å": 2.39, "bonded": "Mo to 1 Mo and 5 Si; C to 1 Si"}, "top": {"eV_against_the_top_on_the_structures_mesh": 0.0, "parting_Mo1–C12_Å": 3.17, "bonded": "Mo to 2 Mo and 5 Si; C to 1 Si"}, "after": {"eV_against_the_top_on_the_structures_mesh": -1.23, "parting_Mo1–C12_Å": 4.09, "bonded": "Mo to 2 Mo and 5 Si; C to 2 Si"}}, "at_the_top": {"bonds_to_the_slab_Å": {"Mo1–Si(s)": [2.49, 2.52, 2.66, 2.67, 2.84], "Mo1–Mo(s)": [3.18, 3.46], "C12–Si(s)": [1.81]}, "own_bonds_Å": {"Mo1–C2": 2.37, "Mo1–C4": 2.37, "C2–C4": 1.42, "Mo1–C6": 2.34, "C4–C6": 1.42, "Mo1–C8": 2.33, "C6–C8": 1.44, "Mo1–C10": 2.33, "C2–C10": 1.43, "C8–C10": 1.43, "C12–C13": 1.45, "C13–C15": 1.38, "C15–C17": 1.46, "C12–C19": 1.45, "C17–C19": 1.38}, "bader_charge_e": -0.63, "bader_charges_e": {"Mo1": 0.62, "C2": -0.12, "C4": -0.12, "C6": -0.13, "C8": -0.15, "C10": -0.13, "C12": -0.82, "C13": -0.07, "C15": -0.06, "C17": -0.06, "C19": -0.06}, "work_function_eV": {"clean": 4.59, "with_it": 4.33}, "d_band_centre_of_the_bonded_atoms_when_clean_eV": -0.28, "largest_move_of_a_slab_atom_Å": 0.42, "wavenumbers_cm-1": "93i 45 69 73 86 120 143 147 194 205 215 281 335 340 358 547 578 581 602 690 712 784 799 806 809 814 837 850 857 871 895 906 977 979 997 1036 1039 1050 1055 1101 1105 1160 1238 1255 1341 1348 1354 1392 1398 1408 1478 3097 3100 3106 3119 3128 3135 3152 3154 3163", "structure_Å": "Mo1 0.00 0.00 0.95; C2 0.21 -0.53 3.24; H3 0.95 -1.23 3.64; C4 -1.11 -0.87 2.85; H5 -1.56 -1.86 2.88; C6 -1.77 0.33 2.44; H7 -2.80 0.42 2.12; C8 -0.84 1.42 2.60; H9 -1.09 2.48 2.52; C10 0.39 0.87 3.07; H11 1.29 1.43 3.30; C12 2.74 -1.25 1.94; C13 2.58 -2.52 2.61; H14 2.10 -3.40 2.18; C15 3.15 -2.42 3.86; H16 3.23 -3.21 4.60; C17 3.67 -1.06 4.02; H18 4.19 -0.69 4.90; C19 3.41 -0.36 2.86; H20 3.70 0.67 2.64; Si(s) 0.17 -0.16 -1.71; Mo(s) 0.94 -2.59 -1.14; Mo(s) -2.27 0.60 -1.19; Si(s) 1.78 1.44 -0.41; Si(s) -1.36 -1.73 -0.28; Si(s) 2.52 -1.03 0.15; Si(s) -0.67 2.17 -0.06"}}, "notes": ["Whatever has over nine atoms other than H is in a wider cell than the rest. Each energy is taken against its own cell's clean slab."], "doubts": ["Some of these results are doubtful; see the notes after them."], "notes_on_the_results": {"doubts": ["Mo(cyclo[CCHCHCHCH])(Cp)* has a ring that lies on the slab, and holds its Mo by only one carbon, so it's well on the way to splitting."]}, "run_times": ["a search for a fragment's poses with the learned potential PET-MAD (132 atoms): 1,620 s on 16 vCPUs (Intel Xeon).", "a search for a step's saddles with the learned potential PET-MAD (132 atoms): 1,687 s on 16 vCPUs (AMD EPYC).", "rev-vdW-DF2 search for a saddle and its ends in our DFT code, with the learned potential PET-MAD choosing the steps, 2 runs (132 atoms): 948 to 3,690 s each on 16 vCPUs (AMD EPYC, Intel Xeon).", "rev-vdW-DF2 relaxation of a slab in our DFT code (112 atoms): 64 s on 16 vCPUs (AMD EPYC).", "rev-vdW-DF2 single point on a slab in our DFT code, with a search for lower electronic states, 3 runs (112 to 132 atoms): 41 to 309 s each on 16 vCPUs (AMD EPYC, Intel Xeon).", "r²SCAN+rVV10 single point on a slab in our DFT code, with a search for lower electronic states, 2 runs (112 to 132 atoms): 120 to 151 s each on 16 vCPUs (AMD EPYC).", "optB88-vdW single point on a slab in our DFT code, with a search for lower electronic states, 2 runs (112 to 132 atoms): 40 to 49 s each on 16 vCPUs (AMD EPYC).", "RPBE single point on a slab in our DFT code, with a search for lower electronic states, 2 runs (112 to 132 atoms): 36 to 50 s each on 16 vCPUs (AMD EPYC, Intel Xeon).", "searches for saddles and their ends with a learned potential, and not DFT (132 atoms): 28 s on one shared H100.", "rev-vdW-DF2 force constants of an adsorbate by finite differences in our DFT code, 4 runs (132 atoms): 669 to 3,054 s each on 16 vCPUs (AMD EPYC, Intel Xeon)."]}